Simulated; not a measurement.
{"formula": "CoPt3", "space_group": "Pmm2", "property": "electric field gradients and quadrupole couplings", "method": {"name": "r²SCAN", "program": "dft", "known_error": "These runs use the DFT code's usual PAW data, as the ground state did."}, "notes": ["The gradients are for atoms at rest. Vzz is the tensor's principal value of largest size. A coupling is the size of eQVzz/h, for the isotope's tabulated quadrupole moment Q (Stone, IAEA, INDC(NDS)-0833, 2021). A site's number counts its element's sites in the structure's order.", "Spin–orbit coupling is left out, which can move the gradients at and beside Pt. In our tests it moved some heavy elements' by next to nothing, and Bi's in Bi₂Se₃ by over half.", "The gradients are those of the magnetic state, whose order, uneven filling of the orbitals or slight distortion can give a site a gradient or an asymmetry that the structure's symmetry forbids. Where it makes a site's atoms differ, the largest is given. An NQR line leaves out the hyperfine field of that order, which would split it.", "The remaining notes are on the crystal's structure and ground state.", "r²SCAN puts the magnetic metals Cr, Fe and Co too low in energy beside many of their compounds, so one that has been made can seem unstable, most of all where that element is among its competing phases.", "r²SCAN can give a metal moments that are too large, or that the real one lacks, and can choose the wrong order."], "caution": "Some of these results are doubtful; see the notes after them.", "values": {"sites": {"Co": {"Vzz_1e21_V_per_m2": 1.25, "asymmetry": 0.31, "isotope": "59Co", "quadrupole_coupling_size_MHz": 12.7, "highest_NQR_line_MHz": 2.7}, "Pt1": {"Vzz_1e21_V_per_m2": -1.66, "asymmetry": 0.24, "Vzz_axis": "along b"}, "Pt2": {"Vzz_1e21_V_per_m2": 2.47, "asymmetry": 0.71, "Vzz_axis": "along c"}, "Pt3": {"Vzz_1e21_V_per_m2": 1.62, "asymmetry": 0.59, "Vzz_axis": "along a (towards a neighbouring Pt)"}}}, "structure": {"cell": {"a": 2.744, "b": 4.507, "c": 4.716}, "sites": [["Co", "1a", 0, 0, 0], ["Pt", "1b", 0, 0.5, 0.3247], ["Pt", "1c", 0.5, 0, 0.4922], ["Pt", "1d", 0.5, 0.5, 0.8299]], "relaxed_in": "r²SCAN", "starting_structure": "a calculated one from the Alexandria database"}, "ground_state": {"method": "r²SCAN", "program": "dft", "energy_above_hull_meV_per_atom": 102, "magnetic_order": "ferromagnetic", "kind_of_order_is_decided_in_this_method": false}, "notes_on_the_results": {"notes": ["By Löwdin's projections in the DFT code, Pt1's d orbitals hold 8.96 electrons, and dxy + dx²−y² − (dxz + dyz)/2 − dz² is −0.08, with z along the axis of Vzz; Pt2's d orbitals hold 9.03 electrons, and dxy + dx²−y² − (dxz + dyz)/2 − dz² is −0.08, with z along the axis of Vzz; Pt3's d orbitals hold 9.00 electrons, and dxy + dx²−y² − (dxz + dyz)/2 − dz² is +0.03, with z along the axis of Vzz. These counts move charge from anions to cations, so they compare only between sites with like neighbours, and to about 0.03 electron. A positive imbalance makes Vzz more positive, but uneven p orbitals, which aren't counted, often outweigh it.", "The gradient at Pt1, Pt2 and Pt3 is what is left of large parts that cancel.", "At Co, a coarser mesh of k-points may change the gradient by up to a quarter, or by 0.04 × 10²¹ V/m² where it is small.", "We haven't compared a gradient at Pt1, Pt2 and Pt3 with measurement, so the known error doesn't cover it.", "The remaining notes are on the crystal's structure and ground state.", "The crystal lies 102 meV per atom above another structure of this formula, a measured one (COD 1524398) in space group Pm-3m.", "The magnetic order is undecided, since the lowest states are too close to rank with confidence."]}, "run_times": {"this_property": ["r²SCAN single point with electric field gradients (4 atoms, 16,762 k-points, spin-polarised): 2.1 min on 16 vCPUs (Intel Xeon).", "r²SCAN single point with electric field gradients on a coarser k-mesh as a check (4 atoms, 6,552 k-points, spin-polarised): 2.4 min on 16 vCPUs (Intel Xeon).", "r²SCAN single point (4 atoms, 3,400 k-points, spin-polarised): 62 s on 16 vCPUs (AMD EPYC).", "Together these used 89 vCPU-minutes."]}}